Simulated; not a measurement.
{"kind": "a ferroelectric domain wall in a random alloy", "material": "Al₀.₃₃₃Sc₀.₃₃₃Ga₀.₃₃₃N", "phase": "wurtzite (P6₃mc), whose non-polar parent has flat hexagonal layers. That phase is assumed, and needn't be the stable one, nor switch in practice", "condition": "on its own relaxed lattice", "wall": "180° wall on (10-10), the zigzag inversion boundary IDB*", "method": "Plane-wave PAW DFT at 0 K, with no applied field and no zero-point energy, in the DFT code, whose builds are named with the runs below. The main method is r²SCAN+rVV10, on whose forces the structures were relaxed. The periodic cell has 216 sites and two walls, and is 26 Å long. It holds one random arrangement (number 1), with the guests spread evenly over the planes, and its lattice is the single domain's, relaxed in the host's shape. The wall's energy is the mean of four walls, from two cells in which the domains have changed places, so that the alloy's local preference for either domain cancels. One wall was then put at four places, 2.8 Å apart, which climbing elastic bands join, with the wall held flat, so that all the rows of atoms in one plane reverse together. A wall that moves row by row meets lower barriers. The learned potential PET-MAD proposed starts and steps. It relaxed 6 shaken copies of each single domain, 11 of each place of the wall and several starting paths for each band, and DFT tried the lowest. A copy of a single domain in which a row had reversed wasn't counted, though in a rich alloy one can be lower. The values in r²SCAN, PBEsol, LDA and HSE06 are single points on the main method's structures, stretched as each one's lattice of the pure host is, which tend to agree better than separate relaxations would. In a rich alloy the pure host's stretch leaves the other methods under stress. The DFT code's energies are on a shifted 2×2×1 k-mesh, at a cutoff of 540 eV (510 in HSE06). Its search for lower electronic states was on for each of those points, which were closed shells, without spin.", "numerical_checks": "One arrangement in a small cell is only a sample. Along one series of AlScN the wall's energy strayed from a smooth trend by up to about 20%. Barriers hold only for the cell that is named, since in AlN eight lone defects' effects on one changed by 100% of their mean size, on average, in a cell of twice the area.", "series": ["The 180° wall on (10-10), the zigzag inversion boundary IDB*, in AlN alloyed with Sc and Ga in the ratio 1:1, in arrangement 1, changing the share of its Al that is replaced", "The 180° wall on (10-10), the zigzag inversion boundary IDB*, in AlN with about 67% of its Al replaced, in arrangement 1, changing the guests"], "lab_check": "No measured barrier or binding energy was found, nor any directly measured wall energy, so those are unchecked. The main method met five of six marks on walls' structure and gap, which were set beforehand. At GaN's (10-10) wall one domain's Ga layers lie 7.5 pm along c from the other's N layers, against a measured 8 ± 1 (7% less), and the wall expands by 4.7 pm, against 0 ± 4, which is the miss (1.7% of the planes' spacing; Labat et al., doi:10.1021/acsnano.5b03857). That plane is lower than (11-20), as is seen. The gap there is unchanged within 0.4%, where luminescence suggests a fall of 0.55% (arXiv:1607.04036). That met its mark only barely, so small changes of a gap shouldn't be trusted. In GaN with 31% Sc, the steps between facing columns are 2% larger for the metals, and 15% smaller for N, than those imaged in a film that its authors modelled at that share (arXiv:2312.08645).", "wall_energy_mJ_per_m2": {"r²SCAN+rVV10": 206, "r²SCAN": 196, "PBEsol": 186, "LDA": 197, "HSE06": 191}, "mean_barrier_of_the_three_steps_in_both_directions_mJ_per_m2": {"r²SCAN+rVV10": 356, "r²SCAN": 357, "PBEsol": 322, "LDA": 337, "HSE06": 356}, "agreement": "The methods agree on the sign of the wall's energy, and span 10% of the largest value. The methods agree on the sign of the mean barrier to one step of the wall, and span 10% of the largest value.", "frame": "The wall lies in the xy plane, with the domain A above it and B below, and a step moves it upwards, so that B grows. From the non-polar parent, A's cations are shifted against its anions towards +x, and B's towards −x, and at a 90° wall both towards +z as well. A row is a line of atoms along x.", "steps": [{"band": 1, "cations_in_the_rows_that_reverse": {"Sc": 4, "Ga": 4, "Al": 4}, "barrier_upwards_and_downwards_eV": {"r²SCAN+rVV10": [2.502, 2.497], "r²SCAN": [2.505, 2.502], "PBEsol": [2.238, 2.25], "LDA": [2.311, 2.333], "HSE06": [2.497, 2.493]}}, {"band": 2, "cations_in_the_rows_that_reverse": {"Al": 4, "Sc": 4, "Ga": 4}, "barrier_upwards_and_downwards_eV": {"r²SCAN+rVV10": [1.977, 1.968], "r²SCAN": [1.99, 1.978], "PBEsol": [1.824, 1.806], "LDA": [1.894, 1.863], "HSE06": [2.002, 1.984]}}, {"band": 3, "cations_in_the_rows_that_reverse": {"Al": 4, "Sc": 4, "Ga": 4}, "barrier_upwards_and_downwards_eV": {"r²SCAN+rVV10": [2.302, 2.173], "r²SCAN": [2.313, 2.174], "PBEsol": [2.082, 1.97], "LDA": [2.142, 2.03], "HSE06": [2.289, 2.147]}}], "in_r²SCAN+rVV10": {"lattice_Å": {"a": 3.274, "c": 5.12}, "shift_between_the_domains_as_a_share_of_the_pure_host's": 0.972, "wall's_area_in_the_cell_Å2": 100.6, "pure_host's_wall_energy_mJ_per_m2": 257, "bonds_and_charges": {"about": "An ion's neighbours are the counter-ions within 1.27 times the mean of its three shortest bonds.", "in_a_single_domain": {"Sc": {"ions_by_number_of_neighbours": {"4": 36}, "shortest_mean_longest_bond_Å": [2.012, 2.075, 2.181], "least_and_most_Bader_charge": [1.87, 1.91]}, "N": {"least_and_most_Bader_charge": [-2.49, -1.66]}, "Al": {"ions_by_number_of_neighbours": {"4": 36}, "shortest_mean_longest_bond_Å": [1.855, 1.91, 2.0], "least_and_most_Bader_charge": [2.48, 2.5]}, "Ga": {"ions_by_number_of_neighbours": {"4": 36}, "shortest_mean_longest_bond_Å": [1.905, 1.961, 2.047], "least_and_most_Bader_charge": [1.61, 1.66]}}, "within_2.9_Å_of_the_walls": {"Sc": {"ions_by_number_of_neighbours": {"4": 16}, "shortest_mean_longest_bond_Å": [1.99, 2.073, 2.182], "least_and_most_Bader_charge": [1.87, 1.92]}, "N": {"least_and_most_Bader_charge": [-2.36, -1.74]}, "Al": {"ions_by_number_of_neighbours": {"4": 16}, "shortest_mean_longest_bond_Å": [1.864, 1.906, 1.985], "least_and_most_Bader_charge": [2.48, 2.5]}, "Ga": {"ions_by_number_of_neighbours": {"4": 16}, "shortest_mean_longest_bond_Å": [1.882, 1.954, 2.132], "least_and_most_Bader_charge": [1.6, 1.67]}}}}, "gap_on_the_k-mesh,_which_misses_Γ,_in_a_single_domain_and_with_the_walls_eV": {"r²SCAN+rVV10": [3.86, 3.88], "HSE06": [4.75, 4.75]}, "structure_in_r²SCAN+rVV10": {"about": "The atoms within 2.9 Å of the plane where the domains were joined, in Å.", "cell": [[10.239, 0.0, 0.0], [0.0, 9.823, 0.0], [-0.064, 1.581, 25.558]], "atoms": ["Sc -0.305 6.572 -1.793", "N 2.826 6.704 -1.871", "Ga -0.363 -0.040 -1.952", "N 2.803 -0.006 -1.912", "Sc -0.425 3.330 -1.990", "N 2.851 3.140 -2.056", "Al 4.742 6.573 -1.906", "N 7.868 6.478 -1.707", "Ga 4.753 0.011 -1.875", "N 7.935 0.034 -1.851", "Sc 4.949 3.197 -1.911", "N 7.638 3.288 -1.907", "Al 2.227 8.258 -1.009", "N 0.323 8.319 -0.930", "Ga 2.162 1.639 -1.072", "N 0.183 1.600 -1.153", "Sc 2.422 4.865 -0.954", "N 0.319 4.857 -0.907", "Ga 7.323 8.206 -0.988", "N 5.355 8.159 -1.135", "Al 7.370 1.605 -0.943", "N 5.485 1.478 -0.870", "Al 7.211 4.917 -0.923", "N 5.237 5.038 -0.890", "Al 0.380 8.226 0.937", "N 2.364 8.205 0.871", "Sc 0.090 1.699 0.919", "N 2.199 1.776 0.883", "Ga 0.372 4.923 1.013", "N 2.333 4.854 1.082", "Sc 5.350 8.205 0.953", "N 7.452 8.246 0.995", "Ga 5.537 1.640 1.032", "N 7.668 1.663 0.985", "Al 5.430 4.922 1.003", "N 7.362 4.857 0.979", "Sc 2.796 9.928 1.890", "N -0.244 9.703 1.915", "Ga 2.895 3.256 1.900", "N -0.333 3.455 2.009", "Sc 2.849 6.537 2.012", "N -0.242 6.622 1.692", "Al 8.077 9.797 1.885", "N 4.886 9.947 1.993", "Al 8.032 3.340 1.920", "N 4.859 3.294 1.746", "Ga 8.023 6.540 1.791", "N 4.934 6.446 1.960"]}, "run_times": ["r²SCAN+rVV10 relaxation of the unit cell, with starts or steps proposed by the learned potential PET-MAD, and its Berry phases (4 atoms): 26 s on 8 vCPUs (AMD EPYC).", "r²SCAN+rVV10 relaxations and elastic bands of a clean wall in the DFT code, with starts or steps proposed by the learned potential PET-MAD (36 atoms): 259 s on 8 vCPUs (AMD EPYC).", "r²SCAN+rVV10 single points, with a search for lower electronic states (36 atoms): 39 s on 8 vCPUs (AMD EPYC).", "r²SCAN+rVV10 relaxations of the alloy's two single domains, in the DFT code, with starts or steps proposed by the learned potential PET-MAD (216 atoms): 609 s on 16 vCPUs (AMD EPYC).", "r²SCAN+rVV10 relaxations of the alloy with the wall at one place, in the DFT code, with starts or steps proposed by the learned potential PET-MAD, 5 runs (216 atoms): 360 to 447 s each on 16 vCPUs (AMD EPYC, Intel Xeon).", "r²SCAN+rVV10 elastic bands of one step of the wall, in the DFT code, with starts or steps proposed by the learned potential PET-MAD, 3 runs (216 atoms): 1,790 to 2,691 s each on 16 vCPUs (AMD EPYC, Intel Xeon).", "r²SCAN+rVV10 single points, with a search for lower electronic states (216 atoms): 2,118 s on 16 vCPUs (AMD EPYC).", "r²SCAN relaxation of the unit cell, with starts or steps proposed by the learned potential PET-MAD, and its Berry phases (4 atoms): 22 s on 8 vCPUs (AMD EPYC).", "r²SCAN single points, with a search for lower electronic states (216 atoms): 2,038 s on 16 vCPUs (AMD EPYC).", "PBEsol relaxation of the unit cell, with starts or steps proposed by the learned potential PET-MAD, and its Berry phases (4 atoms): 20 s on 8 vCPUs (AMD EPYC).", "PBEsol single points, with a search for lower electronic states (216 atoms): 553 s on 16 vCPUs (AMD EPYC).", "LDA relaxation of the unit cell, with starts or steps proposed by the learned potential PET-MAD, and its Berry phases (4 atoms): 17 s on 8 vCPUs (AMD EPYC).", "LDA single points, with a search for lower electronic states (216 atoms): 469 s on 16 vCPUs (AMD EPYC).", "HSE06 relaxation of the unit cell, with starts or steps proposed by the learned potential PET-MAD (4 atoms): 19 s on 8 vCPUs (AMD EPYC).", "HSE06 single points, with a search for lower electronic states (216 atoms): 211 s on one H200."]}